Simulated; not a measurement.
{"formula": "CaMgGa4", "space_group": "P-6m2", "property": "electric field gradients and quadrupole couplings", "method": {"name": "r²SCAN", "program": "dft", "known_error": "In our tests on 74 crystals, 83 quadrupole couplings of various elements lay typically 10% from the measured ones, and within 25% four times in five, though small ones can be far off."}, "notes": ["The gradients are for atoms at rest. Vzz is the tensor's principal value of largest size. A coupling is the size of eQVzz/h, for the isotope's tabulated quadrupole moment Q (Stone, IAEA, INDC(NDS)-0833, 2021). A site's number counts its element's sites in the structure's order."], "caution": "Some of these results are doubtful; see the notes after them.", "values": {"sites": {"Ca": {"Vzz_1e21_V_per_m2": 0.62, "asymmetry": 0.0, "isotope": "43Ca", "quadrupole_coupling_size_MHz": 0.608, "highest_NQR_line_MHz": 0.13}, "Mg": {"Vzz_1e21_V_per_m2": -0.07, "asymmetry": 0.0, "isotope": "25Mg", "quadrupole_coupling_size_MHz": 0.334, "highest_NQR_line_MHz": 0.1}, "Ga1": {"Vzz_1e21_V_per_m2": 5.63, "asymmetry": 0.0, "Vzz_axis": "along c", "isotope": "69Ga", "quadrupole_coupling_size_MHz": 23.3, "highest_NQR_line_MHz": 11.6}, "Ga2": {"Vzz_1e21_V_per_m2": 2.11, "asymmetry": 0.0, "Vzz_axis": "along c (towards a neighbouring Ga)", "isotope": "69Ga", "quadrupole_coupling_size_MHz": 8.74, "highest_NQR_line_MHz": 4.37}}}, "structure": {"cell": {"a": 4.362, "c": 7.116}, "sites": [["Ca", "1a", 0, 0, 0], ["Mg", "1b", 0, 0, 0.5], ["Ga", "2h", "1/3", "2/3", 0.2156], ["Ga", "2i", "2/3", "1/3", 0.3065]], "relaxed_in": "r²SCAN", "starting_structure": "a calculated one from the Open Quantum Materials Database"}, "ground_state": {"method": "r²SCAN", "program": "dft", "energy_above_hull_meV_per_atom": 0, "magnetic_order": "none"}, "notes_on_the_results": {"notes": ["By Löwdin's projections, Ga1's p orbital along the axis of Vzz holds 0.70 electrons, and the two across it 0.80 each on average; Ga2's p orbital along the axis of Vzz holds 0.81 electrons, and the two across it 0.88 each on average. These counts move charge from anions to cations, so they compare only between sites with like neighbours, and to about 0.03 electron. In our tests an imbalance of under 0.2 electron followed the gradient poorly.", "At Ca and Mg, a coarser mesh of k-points may change the gradient by up to a quarter, or by 0.04 × 10²¹ V/m² where it is small."]}, "run_times": {"this_property": ["r²SCAN single point with electric field gradients (6 atoms, 4,332 k-points): 17 s on 16 vCPUs (AMD EPYC).", "r²SCAN single point with electric field gradients (6 atoms, 2,025 k-points): 29 s on 4 vCPUs (AMD EPYC).", "r²SCAN single point (6 atoms, 847 k-points): 16 s on 4 vCPUs (AMD EPYC).", "Together these used 7.5 vCPU-minutes."]}}